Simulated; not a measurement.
{"formula": "NaAg3Cl4", "space_group": "I-42m", "property": "phonon spectrum", "method": {"name": "harmonic phonons by finite displacements in r²SCAN+rVV10", "program": "Our DFT code for the forces and phonopy 4.13 for the interpolation, with our own scripts for the force constants and sums", "known_error": "In our tests of r²SCAN, 11 of 136 crystals with a measured structure had an imaginary mode, and in 7 crystals whose lowest mode was at 20i to 73i cm⁻¹, VASP's lay within 9 cm⁻¹ of it."}, "notes": ["The force constants are from frozen waves at 4 distinct wavevectors, on a superlattice that is at least 12 Å across.", "The LO–TO splitting is from Born charges and ε∞ found by perturbation theory in our DFT code with r²SCAN.", "The optical frequencies at Γ are without the shift of the longitudinal modes.", "The zone's boundary is listed only where a wave doubles the cell.", "The dispersion's lines are in the reciprocal axes of the conventional cell, and run from Γ up to the wave that doubles the primitive cell. A point with * is interpolated, which is least sure for the lowest branches, and can make a real mode imaginary. At ζ = 0 the longitudinal modes have their shift for that direction.", "A negative frequency is an imaginary one.", "Wavevectors q are in the reciprocal axes of the conventional cell.", "The remaining notes are on the crystal's structure and ground state.", "r²SCAN+rVV10 puts Cu's and Ag's filled d levels too high, so such a compound's gap is typically 1 to 2 eV too narrow, and can close."], "caution": "Some of these results are doubtful; see the notes after them.", "values": {"has_imaginary_modes": true, "most_imaginary_frequency_cm-1": -45, "most_imaginary_at": "q = (0, 0, 1)", "highest_frequency_cm-1": 247, "optical_frequencies_at_gamma_cm-1": [-34, 40, 42, 42, 53, 72, 72, 90, 110, 127, 127, 151, 173, 175, 175, 187, 198, 198, 215, 231, 231], "highest_longitudinal_frequency_at_gamma_cm-1": 247, "frequencies_at_zone_boundary_cm-1": {"q = (0, 0, 1)": [-45, -39, -39, -16, 17, 17, 29, 29, 31, 77, 118, 130, 130, 141, 146, 168, 168, 169, 206, 206, 214, 222, 222, 233], "q = (1/2, 0, 1/2)": [-23, -17, 8, 25, 37, 38, 47, 63, 74, 90, 101, 101, 119, 131, 136, 158, 184, 188, 195, 199, 216, 223, 224, 236], "q = (1/2, 1/2, 0)": [-20, 8, 13, 17, 28, 34, 40, 50, 61, 68, 100, 104, 133, 142, 152, 161, 179, 205, 206, 207, 209, 210, 218, 227]}, "dispersion_cm-1": {"(ζ, 0, 0)": {"ζ = 0": [-34, 0, 0, 0, 40, 42, 42, 53, 72, 73, 90, 110, 127, 127, 151, 173, 175, 177, 187, 198, 215, 229, 231, 247], "ζ = 1/4*": [-31, -27, -9, 21, 41, 45, 48, 61, 70, 71, 103, 103, 121, 121, 152, 156, 184, 186, 190, 201, 214, 223, 230, 246], "ζ = 1/2*": [-40, -26, -21, -12, 32, 41, 49, 55, 73, 87, 100, 103, 123, 125, 150, 155, 180, 195, 197, 197, 212, 215, 232, 243], "ζ = 3/4*": [-44, -34, -26, -16, -15, 28, 32, 39, 53, 84, 107, 122, 134, 135, 152, 162, 164, 180, 203, 205, 208, 220, 230, 236], "ζ = 1": [-45, -39, -39, -16, 17, 17, 29, 29, 31, 77, 118, 130, 130, 141, 146, 168, 168, 169, 206, 206, 214, 222, 222, 233]}, "(ζ, ζ, 0)": {"ζ = 0": [-34, 0, 0, 0, 40, 42, 42, 53, 72, 73, 90, 110, 127, 127, 151, 173, 175, 177, 187, 198, 215, 229, 231, 247], "ζ = 1/8*": [-32, 6, 12, 21, 29, 42, 48, 61, 69, 70, 98, 108, 120, 128, 151, 161, 180, 186, 191, 199, 215, 227, 230, 245], "ζ = 1/4*": [-29, 10, 18, 23, 37, 41, 48, 60, 60, 74, 103, 108, 110, 136, 150, 152, 186, 190, 200, 202, 213, 220, 226, 239], "ζ = 3/8*": [-24, 10, 14, 30, 32, 37, 45, 50, 55, 73, 102, 103, 124, 143, 152, 152, 184, 199, 206, 206, 210, 212, 221, 231], "ζ = 1/2": [-20, 8, 13, 17, 28, 34, 40, 50, 61, 68, 100, 104, 133, 142, 152, 161, 179, 205, 206, 207, 209, 210, 218, 227]}, "(0, 0, ζ)": {"ζ = 0": [-34, 0, 0, 0, 41, 42, 42, 64, 72, 72, 110, 127, 127, 147, 151, 174, 175, 175, 187, 198, 198, 215, 231, 231], "ζ = 1/4*": [-32, -9, -9, 23, 39, 41, 41, 64, 66, 66, 116, 128, 128, 144, 145, 169, 173, 173, 194, 199, 199, 218, 230, 230], "ζ = 1/2*": [-26, -15, -15, 17, 35, 36, 36, 49, 49, 70, 128, 130, 130, 131, 144, 167, 170, 170, 201, 201, 205, 226, 227, 227], "ζ = 3/4*": [-35, -25, -25, -19, 14, 14, 32, 35, 35, 76, 121, 130, 130, 137, 146, 168, 168, 168, 204, 204, 212, 224, 224, 231], "ζ = 1": [-45, -39, -39, -16, 17, 17, 29, 29, 31, 77, 118, 130, 130, 141, 146, 168, 168, 169, 206, 206, 214, 222, 222, 233]}}, "density_of_states": {"bin_width_cm-1": 20, "percent_of_modes": [4, 11, 8, 5, 5, 7, 8, 8, 3, 9, 12, 10, 0], "percent_imaginary": 10.6}, "mean_frequency_cm-1": null, "zero_point_energy_meV_per_atom": null, "vibrational_entropy_J_per_K_mol_atoms": null, "isochoric_heat_capacity_J_per_K_mol_atoms": null}, "structure": {"cell": {"a": 6.923, "c": 7.495}, "sites": [["Na", "2a", 0, 0, 0], ["Ag", "2b", 0, 0, 0.5], ["Ag", "4d", 0, 0.5, 0.25], ["Cl", "8i", 0.2449, 0.2449, 0.3676]], "relaxed_in": "r²SCAN+rVV10", "starting_structure": "a calculated one from the Alexandria database"}, "ground_state": {"method": "r²SCAN+rVV10", "program": "our DFT code", "energy_above_hull_meV_per_atom": 72, "magnetic_order": "none"}, "notes_on_the_results": {"notes": ["There are imaginary modes at 4 of the 4 wavevectors that were calculated. The lowest calculated mode is 45i cm⁻¹ at the zone-boundary point q = (0, 0, 1). It has 51% of its kinetic energy on Ag, 29% on Na and 20% on Cl, and moves the atoms mostly along c. Na moves furthest. So the crystal would distort at 0 K, unless zero-point motion prevents it. Heat can make such a structure stable, which harmonic phonons can't show.", "The sums over the modes don't count as values, since they need every mode to be real. With every imaginary mode, which is 10.6% of all, taken as a real one of the same size, the sums over the zone give a mean frequency of 117 cm⁻¹, a zero-point energy of 21.8 meV per atom, and at 298 K an entropy of 48.3 and a heat capacity of 24.0 J/(K·mol of atoms).", "The remaining notes are on the crystal's structure and ground state.", "The crystal's relaxation moved far from the starting structure."]}, "run_times": {"this_property": ["Our DFT code, r²SCAN+rVV10 single point (8 atoms, 6×6×6 k-mesh): 17 s on 4 vCPUs (Intel Xeon).", "Our DFT code, r²SCAN+rVV10 single point, 34 runs: from 9 s to 37 s (both of those: 8 atoms, 6×6×6 k-mesh) on 16 vCPUs (Intel Xeon), summing to 12 min.", "Our DFT code, r²SCAN DFPT permittivity and Born charges with their ground state (8 atoms, 5×5×5 k-mesh, further k-points of its own for the field's response): 20 s on 16 vCPUs (Intel Xeon).", "phonopy, phonon spectrum and thermal properties from given force constants (8 atoms): 2 s on 4 vCPUs (AMD EPYC).", "phonopy, phonon density of states from given force constants (8 atoms): 2 s on 4 vCPUs (AMD EPYC).", "phonopy, phonon dispersion from given force constants (8 atoms): 1 s on 4 vCPUs (AMD EPYC).", "Together these used 3.3 vCPU-hours."]}}